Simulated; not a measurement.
{"formula": "InAlF4", "space_group": "C2/c", "property": "lattice thermal conductivity", "of": {"temperature_K": 300}, "method": {"name": "harmonic phonons by finite displacements in r²SCAN", "program": "Our DFT code for the forces and phonopy 4.13 for the interpolation, with our own scripts for the force constants and sums", "known_error": "In our tests of r²SCAN, 11 of 136 crystals with a measured structure had an imaginary mode, and in 7 crystals whose lowest mode was at 20i to 73i cm⁻¹, VASP's lay within 9 cm⁻¹ of it."}, "notes": ["The remaining notes are on the crystal's structure and ground state.", "The gap of a halide in r²SCAN is typically 25 to 35% too narrow, by our tests."], "caution": "Some of these results are doubtful; see the notes after them.", "structure": {"cell": {"a": 13.576, "b": 4.956, "c": 5.133, "beta": 111.31}, "sites": [["In", "4e", 0, 0.2401, 0.25], ["Al", "4c", 0.25, 0.25, 0], ["F", "8f", 0.1158, 0.3527, 0.8809], ["F", "8f", 0.219, 0.0267, 0.6956]], "relaxed_in": "r²SCAN", "starting_structure": "a calculated one from the Alexandria database"}, "values": {"conductivity_W_per_m_K": null}, "ground_state": {"method": "r²SCAN", "program": "our DFT code", "energy_above_hull_meV_per_atom": 22, "magnetic_order": "none"}, "notes_on_the_results": {"notes": ["No conductivity was calculated, since the Boltzmann equation needs every phonon to be real.", "There are imaginary modes at 3 of the 6 wavevectors that were calculated. The lowest calculated mode is 37i cm⁻¹ at Γ. It has 47% of its kinetic energy on In, 41% on F and 12% on Al, and moves the atoms mostly along c. F moves furthest. So the crystal would distort at 0 K, unless zero-point motion prevents it. Heat can make such a structure stable, which harmonic phonons can't show."]}, "run_times": {"this_property": ["Our DFT code, r²SCAN single point, 23 runs (12 atoms, 120 k-points): 14 to 27 s each on 4 vCPUs (AMD EPYC), summing to 8.1 min.", "Our DFT code, r²SCAN single point, 68 runs (24 atoms, 60 k-points): 7 to 20 s each on 16 vCPUs (AMD EPYC), summing to 15 min.", "Our DFT code, r²SCAN DFPT permittivity and Born charges with their ground state (12 atoms, 60 k-points, further k-points of its own for the field's response): 25 s on 16 vCPUs (AMD EPYC).", "phonopy, phonon spectrum and thermal properties from given force constants (12 atoms): 5 s on 4 vCPUs (AMD EPYC).", "phonopy, phonon density of states from given force constants (12 atoms): 3 s on 4 vCPUs (AMD EPYC).", "Together these used 4.7 vCPU-hours."]}}